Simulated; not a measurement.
{"formula": "AgAlO2", "space_group": "R-3m", "property": "point defect", "of": {"defect": "Fe on Al's site"}, "method": {"name": "DD-RSH-CAM supercell at one k-point, with the atoms held where r²SCAN left them after a search in PBEsol, and corrected for its size", "program": "VASP 6.6.1, with our DFT code for the band gap and the permittivities, and pydefect 0.10.1 for the correction", "known_error": "Only four levels of V to Ni in semiconductors were checked, which were 0.5 eV from measured ones on average and up to 1.2."}, "notes": ["Charges from +3 to −3 were calculated, in a supercell of 72 atoms whose images lie 9.5 Å apart. There, at one mean-value k-point, away from Γ, VASP relaxed 30 defect structures with PBEsol, and then, with r²SCAN, the best at each charge that the defect held. A relaxation stops, often at its first step in the second functional, once it is predicted to gain under 4 meV more in the first or 8 meV in the second, and that gain is counted. One that runs out of steps may have up to 50 meV left. The size correction (after Kumagai and Oba) uses a static permittivity of 8.1 to 11.0 by axis.", "VASP then ran DD-RSH-CAM on four of the defect's structures and on the perfect cell, with the atoms held. Those are the states that were stable in r²SCAN or might become so, and the hybrid hasn't tested any other charge. The valence-band top is the perfect cell's highest level, moved by r²SCAN's step from its k-point to the true top, and the gap of 3.5 eV is DD-RSH-CAM's by our DFT code. DD-RSH-CAM's share of exact exchange falls from 100% at short range to 19% at long range, which is the inverse of the crystal's electronic permittivity, and is half way between at 0.3 Å.", "Where Fe has a partly filled d or f shell, its levels are less sure, since its structures and spins are r²SCAN's, and a hybrid too can misplace such a shell.", "Only the nearest neighbours are listed, so longer bonds may be left out.", "In our tests on nine oxides of Zn, Cd or main-group metals, DD-RSH-CAM's gap was always wider than the measured one, by 0.7 eV on average. So this gap may be too wide, and levels may lie nearer one edge or both than is given.", "The remaining notes are on the crystal's structure and ground state.", "r²SCAN puts Cu's and Ag's filled d levels too high, so such a compound's gap is typically 0.8 to 1.5 eV too narrow, and can close."], "caution": "Some of these results are doubtful; see the notes after them.", "values": {"host_band_gap_eV": 3.49, "stable_charges": [0], "transition_levels": []}, "structure": {"cell": {"a": 2.88, "c": 18.39}, "sites": [["Ag", "3a", 0, 0, 0], ["Al", "3b", 0, 0, 0.5], ["O", "6c", 0, 0, 0.1148]], "relaxed_in": "r²SCAN", "starting_structure": "a calculated one from the Materials Cloud three-dimensional crystals database, as copied in the data set Massive Atomic Diversity"}, "ground_state": {"method": "r²SCAN", "program": "our DFT code", "energy_above_hull_meV_per_atom": 0, "magnetic_order": "none"}, "notes_on_the_results": {"notes": ["The defect is neutral at every Fermi level, with no level found in the gap. No positive state was found to be stable in the gap (though the crossing (+2/0) lies only 0.17 eV inside the valence band). No negative state was found to be stable in the gap (though the crossing (0/−1) lies only 0.39 eV inside the conduction band).", "Counting from the valence-band top, the study from r²SCAN's energies, in HSE06's gap of 2.8 eV, has (+1/0) at 0.82 eV; (0/−1) at 2.67 eV. That puts (+1/0) 1.98 eV and (0/−1) 0.13 eV below HSE06's conduction-band bottom.", "At a charge of 0, with five unpaired electrons and 89% of the atoms' spin on one Fe, it has 6 O at 2.01 Å, where Al had 6 O at 1.92 Å.", "At a charge of +2, DD-RSH-CAM leaves a force of 1.7 eV/Å, net of any in the perfect cell, on an atom of a localised state that misses being stable by 0.33 eV, so that state might gain up to some tenths of an eV by relaxing."]}, "run_times": {"this_property": ["Our DFT code, r²SCAN DFPT permittivity and Born charges with their ground state (4 atoms, 256 k-points, 256-point k-mesh for the density and further k-points of its own for the field's response): 8 s on 4 vCPUs (AMD EPYC).", "Our DFT code, RPA@r²SCAN dielectric matrix at one q-point with its ground state (4 atoms, 16 k-points, 395 empty bands, 150 eV screening cutoff): 2 s on 4 vCPUs (AMD EPYC).", "Our DFT code, DD-RSH-CAM single point (4 atoms, 256 k-points): 9 s on 16 vCPUs (AMD EPYC).", "Our DFT code, DD-RSH-CAM's screened stand-in single point with band energies (4 atoms, 256 k-points, bands at 2 k-points): 17 s on 16 vCPUs (AMD EPYC).", "Our DFT code, r²SCAN single point (4 atoms, 256 k-points): 3 s on 4 vCPUs (AMD EPYC).", "Our DFT code, HSE06 single point with band energies (4 atoms, 256 k-points, bands at 2 k-points): 15 s on 16 vCPUs (AMD EPYC).", "Our DFT code, r²SCAN single point with band energies (4 atoms, 400 k-points, bands at 4 k-points): 5 s on 4 vCPUs (AMD EPYC).", "Our DFT code, r²SCAN DFPT Γ-point phonons, permittivity and Born charges with their ground state (4 atoms, 256 k-points, 256-point k-mesh for the density and further k-points of its own for the field's response): 12 s on 4 vCPUs (AMD EPYC).", "pydefect, finite-size charge corrections, 35 runs: 2 to 3 s each on 4 vCPUs, summing to 83 s.", "Its runs, timed or not, include those on the perfect crystal, and the semilocal search for the defect's structures."]}}